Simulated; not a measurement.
{"formula": "Cs3BaPb2F9", "space_group": "P-3m1", "property": "orbital make-up of the electronic states", "method": {"name": "r²SCAN, with Löwdin's projections of the states", "program": "our DFT code", "known_error": "In our tests on 61 crystals, our DFT code and VASP agreed within 0.05 eV on a centre and 1 point on a share nine times in ten, but another choice of orbitals often changes a share by 10 to 60% of itself, and typically moves a centre by 0.1 eV, or by 0.3 for an early metal's d and 0.7 for a metal's p."}, "notes": ["Our DFT code projects the states on free atoms' orbitals, made orthogonal by Löwdin's method, and our own script averages over energy, so counts and shares are approximate.", "A shell's centre is the mean energy of the middle 80% of its filled states, over all its element's atoms, and its marks are the means around their 10% and 90% points. Its count includes its share of the bonds, so a formally empty shell has one too.", "What a shell has below the lowest energy that is counted, as in the 2s bands of N, O and F, is left out, so its count can be short.", "Energies are from the valence-band top, and states are counted down to −12 eV, or −17 for Cs 5p, Ba 5p and Pb 6s. A shell may have gaps between its marks, so its centre is a mean and needn't be a level. Weight in a distant band can pull a mark far out, and the centre too.", "The shares of the highest filled and the lowest empty state are means over any states that are degenerate with them. Those within 0.3 eV can differ, since a flatter band nearby can outweigh that state.", "The rest of the states lies in shells that aren't named, such as most elements' outer s, or in no orbital, as between the atoms. At the lowest empty state it is so large that the named shells are a poor description. Most metals' empty p shells aren't projected on, so their neighbours' counts and shares take in part of that weight.", "The empty d shell of Ba is projected on for the shares, and not for the counts.", "The empty d shell of Cs isn't projected on, so the other atoms' shares take in part of that weight.", "The d shell of Ba is wide enough to take in part of the neighbours' states, so its weight in the filled states can be too high.", "These states are calculated without spin–orbit coupling, which would split Ba 5p, Cs 5p and Pb 6p.", "The remaining notes are on the crystal's structure and ground state.", "Without spin–orbit coupling, the gap in r²SCAN of a halide of Tl or Pb is typically about 10% too narrow.", "With spin–orbit coupling a gap in r²SCAN is usually too narrow, so it needn't be nearer the real one than the gap without."], "values": {"filled_shells": {"Cs 5p": {"electrons_per_atom": 5.9, "centre_eV": -7.69, "lower_mark_eV": -7.8, "upper_mark_eV": -7.4}, "Ba 5p": {"electrons_per_atom": 5.9, "centre_eV": -10.77, "lower_mark_eV": -10.8, "upper_mark_eV": -8.8}, "Pb 6s": {"electrons_per_atom": 1.9, "centre_eV": -5.09, "lower_mark_eV": -7.6, "upper_mark_eV": -0.5}, "Pb 6p": {"electrons_per_atom": 0.7, "centre_eV": -4.03, "lower_mark_eV": -6.0, "upper_mark_eV": -2.9}, "F 2p": {"electrons_per_atom": 5.7, "centre_eV": -3.25, "lower_mark_eV": -4.4, "upper_mark_eV": -2.7}}, "shares_within_0.3_eV_of_the_valence_band_top_percent": {"F 2p": 59, "Pb 6s": 35, "Pb 6p": 1, "Ba 5d": 1, "the rest": 4}, "shares_within_0.3_eV_of_the_conduction_band_bottom_percent": {"Pb 6p": 52, "F 2p": 6, "Ba 5d": 2, "Pb 6s": 1, "the rest": 39}, "shares_of_the_highest_filled_state_percent": {"F 2p": 60, "Pb 6s": 36, "Pb 6p": 1, "the rest": 3}, "shares_of_the_lowest_empty_state_percent": {"Pb 6p": 47, "F 2p": 2, "Pb 6s": 1, "the rest": 50}}, "structure": {"cell": {"a": 6.879, "c": 8.705}, "sites": [["Cs", "1a", 0, 0, 0], ["Cs", "2d", "1/3", "2/3", 0.2908], ["Ba", "1b", 0, 0, 0.5], ["Pb", "2d", "1/3", "2/3", 0.8333], ["F", "3e", 0.5, 0, 0], ["F", "6i", 0.1659, 0.8341, 0.6828]], "relaxed_in": "r²SCAN", "starting_structure": "a calculated one from the Alexandria database"}, "ground_state": {"method": "r²SCAN", "program": "our DFT code", "energy_above_hull_meV_per_atom": 40, "magnetic_order": "none"}, "notes_on_the_results": {"notes": ["The highest energy at which Cs 5p holds most of the states is −7.40 eV, with no empty range between that and the next filled states. The highest energy at which Ba 5p holds most of the states is −10.65 eV, and the next band begins 2.70 eV above that."]}, "run_times": {"this_property": ["Our DFT code, r²SCAN single point with density of states, 2 runs (15 atoms, 75 k-points, 700-point k-mesh for the density of states): 16 to 24 s each on 16 vCPUs (Intel Xeon).", "Of these, the runs added for the analysis of the shells (methods run: r²SCAN) used 4.3 vCPU-minutes.", "Of these, the runs added for the analysis of the band edges (methods run: r²SCAN) used 6.4 vCPU-minutes.", "A calculation may also rest on runs that weren't added for it."]}}